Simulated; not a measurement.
{"formula": "LaAgAsO", "space_group": "P4/nmm", "property": "optical response and colour of a metal", "method": {"name": "r²SCAN", "program": "dft", "known_error": "In our tests on 21 metals, its reflectance near 633 nm missed the measured one by 4 percentage points in the median, but by 19 to 28 in copper, TiN and AuAl₂, and in an earlier test by 38 in VN."}, "notes": ["The spectrum is that of independent particles, without local fields or spin–orbit coupling. The free electrons' damping isn't calculated, but taken as 0.1 eV. The transitions between bands are smeared by 0.1 eV, and their lifetimes, which would smooth peaks and dips, are left out.", "A reflectance is a flat surface's at normal incidence, and the colour is that of its mirror reflection in daylight. They and ε are means over polarisations. The film is free-standing and has that mean ε, and the sunlight is AM1.5G. The sphere is far smaller than the wavelength, and a value for a range is a mean over photon energy. The dip is the lowest clear local minimum from 390 to 750 nm, and its place is only rough.", "r²SCAN puts the filled d bands of Ag too high, so any transitions from them begin too low, in a true metal by some tenths of an eV. r²SCAN misplaces the f levels of La, so the transitions from or to them are unreliable.", "The lowest plasmon is taken as the first energy at which ε₁ rises through zero with an ε₂ under 2, or under 5 if that zero is sharp. The strongest peak of energy loss can lie far higher."], "values": {"unscreened_plasma_energy_of_free_electrons_eV": 2.75, "least_unscreened_plasma_energy_over_polarisations_eV": 1.68, "polarisation_of_plasmon_and_onset": "across c", "lowest_plasmon_eV": 1.6, "interband_onset_eV": null, "width_of_clear_window_above_plasmon_eV": 0.91, "reflectance_percent": {"450 nm": 27, "550 nm": 19, "633 nm": 15, "650 nm": 14}, "permittivity_at_633_nm": {"ε1": 4.4, "ε2": 1.8}, "dip_in_reflectance": {"wavelength_nm": 730, "reflectance_percent": 9}, "interband_ε2": {"0.5 eV": 23, "0.75 eV": 24, "1 eV": 5.0, "1.25 eV": 2.1, "1.5 eV": 1.7, "2 eV": 1.6, "3 eV": 5.8, "5 eV": 6.1}, "colour_CIELAB": {"L*": 51, "a*": -3, "b*": -16, "C*": 16}, "sunlight_absorbed_by_an_opaque_piece_percent": 60, "daylight_through_a_10_nm_film_percent": 81, "width_of_hyperbolic_range_eV": 0.39, "absorption_of_a_small_sphere_in_water_um2_per_um3": {"400 to 700 nm": 3.8, "700 to 1350 nm": 19}, "mean_interband_ε2_from_800_to_2500_nm": 10}, "structure": {"origin_choice": 2, "cell": {"a": 4.151, "c": 9.203}, "sites": [["La", "2c", 0.25, 0.25, 0.3709], ["Ag", "2a", 0.75, 0.25, 0], ["As", "2c", 0.25, 0.25, 0.8194], ["O", "2b", 0.75, 0.25, 0.5]], "relaxed_in": "r²SCAN", "starting_structure": "a calculated one from the Alexandria database"}, "ground_state": {"method": "r²SCAN", "program": "dft", "energy_above_hull_meV_per_atom": 70, "magnetic_order": "none"}, "notes_on_the_results": {"notes": ["The free electrons' plasma energy is 2.75 eV (3.2 across c and 1.7 along c). The plasmon is given for light polarised across c, where the crystal conducts best. With the transitions between bands, the lowest plasmon lies at 1.60 eV, where that polarisation's ε₁ rises through zero and ε₂, with the free electrons' part, is 0.33. By axis, the lowest plasmons are: 1.60 eV across c and none under 8 eV (a zero at 0.61 eV is too damped) along c.", "Up to 8 eV, the mean ε₂ of the transitions between bands has a local peak of 12 at 3.4 eV. For light polarised across c, the ε₂ of the transitions between bands is already over 1 at 0.3 eV, the lowest energy that is looked at, so no onset is given. But it falls under 1 higher up. Counting only energies below 5 eV, it stays there longest from 1.18 eV, and that stretch ends at 2.51 eV. It stays under 1 from the plasmon up to 2.51 eV, which is a clear window of 0.91 eV.", "At 633 nm, by axis, ε is 3.5 + 0.22i across c and 6.0 + 5.0i along c. Depending on the polarisation, it reflects 9% across c and 25% along c, a contrast of 16 points.", "Between 0.5 and 5 eV, a small sphere of it in water absorbs with its most prominent peak at 1.39 eV, where its cross-section for each volume is 177 μm² per μm³ and ε is −3.6 + 0.57i for the polarisation that absorbs most. The sphere's plasmon needs ε₁ near −3.5 and a small ε₂.", "From 1.18 eV to 1.57 eV the crystal is hyperbolic: ε₁ is negative for one polarisation and positive for another, and in both larger in size than ε₂. The loss matters least at 1.57 eV, where ε is −0.47 + 0.35i across c and 6.4 + 4.7i along c. Its lower end is set by the positive ε₁, and just beyond it ε is 5.4 + 5.4i along c. Its upper end is set by the negative ε₁, and just beyond it ε is −0.33 + 0.35i across c."]}, "run_times": {"this_property": ["r²SCAN single point with independent-particle optics (8 atoms, 384 k-points, 192-point k-mesh for the optics, 122 bands, k·p interpolation between the k-points): 43 s on 4 vCPUs (AMD EPYC)."]}}